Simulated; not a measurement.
{"formula": "TiPt9In2", "space_group": "P4/mmm", "property": "plasma frequency and Fermi velocity", "method": {"name": "r²SCAN", "program": "The DFT code and BoltzTraP2 26.3.1", "known_error": "In our tests on 28 metals, its plasma frequencies missed the measured ones by 13% in the median and were mostly too high, most of all in the magnets Fe and FeSn, at 1.7 and 2.6 times the measured."}, "notes": ["BoltzTraP2 interpolated the bands from 270 irreducible k-points. The sums over the Fermi surface are at 300 K, without spin–orbit coupling. The plasma frequency is Drude's, unscreened. All electrons are taken to have one mean free path λ, which isn't calculated. Correlations that make electrons heavier are left out."], "structure": {"cell": {"a": 3.982, "c": 11.945}, "sites": [["Ti", "1a", 0, 0, 0], ["Pt", "1c", 0.5, 0.5, 0], ["Pt", "2e", 0, 0.5, 0.5], ["Pt", "2h", 0.5, 0.5, 0.3291], ["Pt", "4i", 0, 0.5, 0.157], ["In", "2g", 0, 0, 0.3322]], "relaxed_in": "r²SCAN", "starting_structure": "a calculated one from the Alexandria database"}, "values": {"plasma_frequency_eV": 3.38, "rms_fermi_velocity_1e5_m_per_s": 3.42, "resistivity_times_mean_free_path_1e-16_ohm_m2": 16.4, "lowest_plasma_frequency_eV": 3.0, "highest_plasma_frequency_eV": 3.55, "resistivity_times_mean_free_path_along_best_axis_1e-16_ohm_m2": 14.9, "resistivity_times_mean_free_path_along_worst_axis_1e-16_ohm_m2": 20.2}, "ground_state": {"method": "r²SCAN", "program": "dft", "energy_above_hull_meV_per_atom": 0, "magnetic_order": "none"}, "notes_on_the_results": {"notes": ["The plasma frequency is 3.55 eV in the ab plane and 3.00 along c, with a root mean square of 3.38. On their own k-mesh, these sums have 0.59 states per eV and atom at the Fermi level.", "The resistivity times λ is 14.9 × 10⁻¹⁶ Ω m² in the ab plane and 20.2 along c, with a harmonic mean of 16.4."]}, "run_times": {"this_property": ["r²SCAN single point with band energies (12 atoms, 256 k-points, bands at 50 k-points): 26 s on 4 vCPUs (AMD EPYC).", "r²SCAN single point with band energies, 4 runs (12 atoms, 256 k-points): from 13 s (bands at 126 k-points) to 26 s (bands at 320 k-points) on 16 vCPUs (AMD EPYC), summing to 80 s.", "BoltzTraP2, band interpolation and Boltzmann transport, 3 runs (12 atoms, 9 bands): from 3 s (50 irreducible k-points) to 4 s (270 irreducible k-points) on 4 vCPUs (AMD EPYC), summing to 11 s.", "Together these used 24 vCPU-minutes."]}}